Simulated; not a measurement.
{"formula": "InO", "space_group": "I4/mmm", "property": "Raman spectrum", "method": {"name": "harmonic modes at Γ, from force constants, Born charges and Raman tensors by perturbation theory in r²SCAN, with Placzek's formula for a powder's areas at 532 nm and 300 K, off resonance", "program": "The DFT code, with our own scripts for the modes, their symmetries and their areas", "known_error": "In our tests on 40 insulators, half of 110 measured Raman lines were met within 1.4%, and nine in ten within 7%; the line of largest area was the one that is measured strongest in 8 of 10 crystals (whose spectra we took from memory), and no efficiency was set against a measured one."}, "notes": ["Strongest means of largest area. Widths aren't calculated, and a narrow line may stand taller.", "Only a few kinds of bond are examined in naming a mode's motion, so it may also stretch others.", "The remaining notes are on the crystal's structure and ground state.", "The gap of an oxide of Zn, Cd, In or tetravalent Sn in r²SCAN is often half the real one."], "caution": "Some of these results are doubtful; see the notes after them.", "structure": {"cell": {"a": 3.914, "c": 9.507}, "sites": [["In", "4e", 0, 0, 0.1458], ["O", "4d", 0, 0.5, 0.25]], "relaxed_in": "r²SCAN", "starting_structure": "a calculated one from the Alexandria database"}, "values": {"lines_allowed_by_symmetry": 4, "strongest_line_cm-1": 241, "strongest_line_percent_of_area": 93, "strongest_line_efficiency_1e-9_per_cm_per_sr": 1700, "total_efficiency_1e-9_per_cm_per_sr": 1800, "lines": [{"frequency_cm-1": 136, "symmetry": "Eg", "area_percent_of_strongest": 6, "kinetic_energy_and_motion": "In 99%"}, {"frequency_cm-1": 241, "symmetry": "A1g", "area_percent_of_strongest": 100, "kinetic_energy_and_motion": "In 100%"}, {"frequency_cm-1": 299, "symmetry": "B1g", "area_percent_of_strongest": "<1", "kinetic_energy_and_motion": "O 100%"}, {"frequency_cm-1": 529, "symmetry": "Eg", "area_percent_of_strongest": 1, "kinetic_energy_and_motion": "O 99%; stretches In–O"}], "optical_modes_by_where_symmetry_allows_them": {"Raman": "A1g + B1g + 2Eg", "infrared": "A2u + Eu"}, "mean_electronic_permittivity": 5.25}, "ground_state": {"method": "r²SCAN", "program": "dft", "energy_above_hull_meV_per_atom": 0, "magnetic_order": "none"}, "notes_on_the_results": {"notes": ["In the vibration at 241 cm⁻¹, with the largest move of an atom taken as 0.1 Å, the first-order changes of length include +0.05 Å for In–O (2.19 Å long) and −0.20 Å for In–In (2.77 Å long).", "With a least direct gap of only 1.07 eV in r²SCAN, the Raman strengths are rough, and in our test a gap of 1.2 eV gave ZnO the wrong strongest line. They grow fast as a gap narrows, so any error in the gap shows in them, and a laser of 2.33 eV that is near the real gap, or above it, gives other strengths, by resonance.", "A separate calculation of its harmonic spectrum, by frozen waves, found no imaginary mode at its own wavevectors."]}, "run_times": {"this_property": ["r²SCAN DFPT Γ-point phonons, permittivity and Born charges with their ground state (4 atoms, 288 k-points, further k-points of its own for the field's response): 31 s on 4 vCPUs (Intel Xeon 6975P-C).", "r²SCAN DFPT Raman tensors and χ⁽²⁾ with their ground state (4 atoms, 6×6×6 k-mesh, 11×11×11 k-mesh for the density and further k-points of its own for the field's response): 48 s on 16 vCPUs (AMD EPYC).", "Together these used 15 vCPU-minutes."]}}